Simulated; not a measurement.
{"fragment": "(CH3)3CNH2", "formula": "C4H11N", "covered_by": "PF3*, 3 in the cell, or 2.9 a nm²", "face": "Ru(0001)", "about": "Part of a network of reactions for the thermal atomic layer deposition of Ru on itself. The slab was cut from the crystal at rev-vdW-DF2's lattice (a = 2.711, c = 4.276 Å), and is 6.4 Å thick, with its lowest 50% of atoms held. In rev-vdW-DF2's tests of this slab with Cl, CO and an adatom, a finer k-mesh than the energies' moved an energy of adsorption by up to 0.01 eV (0.5%), a wider cell (where the site was the same) by 0.01 eV (0.6%), and more held layers by 0.07 eV (3.3%), where the percentages are of those energies' mean size.", "method": "Plane-wave PAW DFT in our DFT code. rev-vdW-DF2 made the structures and vibrations, from starts that learned potentials proposed, and r²SCAN+rVV10, optB88-vdW and RPBE are single points on those structures. optB88-vdW is close kin to rev-vdW-DF2, so their agreement shows little. RPBE has no dispersion, so it binds large fragments too weakly, to the slab and to each other. A star marks what is adsorbed. Energies are electronic, with no zero-point energy unless they say so. PET-MAD ran with D3 dispersion. The slab is Ru64, with its lowest 32 atoms held, in a cell of 1.02 nm² by 25 Å, with a dipole correction. Its k-mesh is 2×2 shifted for structures and 3×3 shifted for energies, which are extrapolated from a Gaussian smearing of 0.2 eV. Each energy had a search for lower electronic states. rev-vdW-DF2's also tested for a magnet, and the other methods have spin only where it found one. In a bond or a structure the slab's atoms are marked (s) and the layer's (l), and z is from the slab's highest atom under the layer alone. Atoms count as bonded within 1.22 times the sum of their covalent radii plus 0.1 Å, and hollows of different stacking aren't told apart. Wavenumbers are with the slab held still, so by the reduced mass the stretch of a bond to one of its atoms is too low, by up to about half where that atom is much the lighter. The layer is held still too, so the stretch of a heavy atom's bond to one of its light atoms can be several times too low. The layer's copies are spectators, and whatever the equation names is added to them. Every structure has that same count, which stay whole on the slab but are arranged anew, and its energy is taken against the layer alone, as its own search arranged it, which needn't be the lowest way. What is added can squeeze the spectators into the rest of a small cell, which can cost more than on a wide face at this coverage. Only a metal atom that is added, bare or in a complex, may bond to spectators, and not if one of its ligands is their like. Any other bond to one counts as another species, and so as another step. Whether such a layer would form, or last at a process's temperature, isn't tested here.", "the_layer_alone_in_rev-vdW-DF2": {"copies_by_their_bonds": {"P to 1 Ru": 3}}, "known_errors": ["Against 9 binding energies of H, O and small molecules on Ru, Rh and Ir, derived from measurements, the mean absolute error was 0.33 eV (29% of the mean size) in rev-vdW-DF2, 0.49 (43%) in r²SCAN+rVV10, 0.33 (29%) in optB88-vdW and 0.29 (25%) in RPBE. In rev-vdW-DF2, all of them were too strong. RPBE's error is mostly that of NH₃ and two alkanes, which it binds too weakly or not at all. In rev-vdW-DF2, 7 differences between them of over 0.2 eV (0.61 on average) were 25% off, and 100% had the right sign. So rev-vdW-DF2 missed our pass mark (0.2 eV and 25%, with differences under 50% off and 85% right in sign). Trends between faces are barely tested. No measured case had a halogen, a precursor or a large ligand, or was on Mo or a compound.", "That check is of clean faces. Among spectators only two values were checked, water's binding among O on Ru and CO's barrier to burning among O on Rh (with 0.44 of a layer, against the measured 0.5), and the mean absolute error was 0.18 eV (20% of the mean size) in rev-vdW-DF2, 0.33 (37%) in r²SCAN+rVV10, 0.18 (21%) in optB88-vdW and 0.27 (30%) in RPBE. These are too few for a pass.", "A lower arrangement may exist. A fragment that is no step's reactant has seldom had such a start.", "Of 161 random states and tops on covered faces, a search twice as long from another seed found one lower by over 0.1 eV for 29 (18%), by 1.12 eV at most, and only a higher one for 25. It found one for 1 of the 2 that had none.", "In 14 random cases with no spin in the narrower cells, VASP's r²SCAN+rVV10 gave the saddles' heights over their two ends within 0.008 eV of this program's on average (1.0% of their mean size), and 0.04 eV at worst."], "search": "The learned potential PET-MAD relaxed 72 starts, and then 32 changes to the lowest. Some were set aside, as a spectator broke up (7 starts). Another learned potential relaxed the lowest again. DFT relaxed 4 of the proposed structures.", "reaction": "(CH3)3CNH2(g) → (CH3)3CNH2*", "its_energy_eV": {"covered": {"rev-vdW-DF2": -1.68, "r²SCAN+rVV10": -1.85, "optB88-vdW": -1.82, "RPBE": -0.3, "range": "1.55 eV, 110% of their mean size (0.17 eV without RPBE)", "signs": "agree"}, "clean": {"rev-vdW-DF2": -1.44, "r²SCAN+rVV10": -1.65, "optB88-vdW": -1.48, "RPBE": -0.3}}, "rise_from_the_clean_face_eV": {"rev-vdW-DF2": -0.24, "r²SCAN+rVV10": -0.2, "optB88-vdW": -0.34, "RPBE": 0.01, "range": "0.35 eV, 177% of their mean size (0.14 eV without RPBE)", "signs": "too near zero to tell"}, "in_rev-vdW-DF2": {"bonded": "N to 1 Ru", "bonded_on_the_clean_face": "N to 1 Ru", "bonds_to_the_slab_Å": {"N14–Ru(s)": [2.24]}, "own_bonds_Å": {"C1–C5": 1.52, "C5–C6": 1.52, "C5–C10": 1.54, "C5–N14": 1.51}, "bader_charge_e": 0.19, "bader_charges_e": {"C1": 0.01, "C5": 0.31, "C6": 0.01, "C10": 0.01, "N14": -0.96}, "work_function_eV": {"the_layer_alone": 5.68, "with_it": 4.76}, "wavenumbers_cm-1": "46 63 70 107 129 189 229 276 287 325 357 402 432 514 586 732 854 908 919 933 984 1003 1094 1110 1163 1240 1303 1342 1350 1376 1403 1410 1415 1432 1448 1454 1555 2798 2857 2937 2967 2981 3005 3016 3021 3029 3270 3331", "to_the_nearest_spectators_Å": ["H15–F(l) 2.55", "H4–F(l) 2.70", "H16–F(l) 2.80"], "structure_Å": "C1 0.00 0.00 3.17; H2 -0.57 0.09 2.22; H3 -0.70 0.22 3.98; H4 0.80 0.76 3.17; C5 0.56 -1.41 3.31; C6 -0.54 -2.46 3.27; H7 -0.13 -3.48 3.34; H8 -1.25 -2.32 4.10; H9 -1.12 -2.39 2.32; C10 1.36 -1.53 4.61; H11 1.79 -2.54 4.72; H12 0.71 -1.35 5.48; H13 2.18 -0.79 4.64; N14 1.52 -1.67 2.17; H15 1.93 -2.60 2.32; H16 2.31 -1.02 2.28; Ru(s) 1.15 -1.63 -0.04; F(l) 3.10 -4.80 2.87; F(l) 3.33 1.66 2.96; F(l) 5.01 -1.32 2.93"}, "run_times": ["a search for a fragment's layers with the learned potential PET-MAD (96 atoms): 1,696 s on 16 vCPUs (AMD EPYC).", "anneals by molecular dynamics, and relaxations with a learned potential, and not DFT (76 atoms): 89 s on one shared H100.", "relaxations with a learned potential, and not DFT, 2 runs (76 to 92 atoms): 1 to 2 s each on one shared H100.", "rev-vdW-DF2 relaxation of a slab in our DFT code, 8 runs (76 to 92 atoms): 71 to 401 s each on 16 vCPUs (AMD EPYC, Intel Xeon).", "rev-vdW-DF2 single point on a slab in our DFT code, with a search for lower electronic states, 4 runs (76 to 92 atoms): 37 to 569 s each on 16 vCPUs (AMD EPYC, Intel Xeon).", "a search for a fragment's poses with the learned potential PET-MAD (80 atoms): 494 s on 16 vCPUs (AMD EPYC).", "a search for a fragment's poses among spectators with the learned potential PET-MAD (92 atoms): 516 s on 16 vCPUs (AMD EPYC).", "r²SCAN+rVV10 single point on a slab in our DFT code, with a search for lower electronic states, 2 runs (76 to 92 atoms): 176 to 359 s each on 16 vCPUs (AMD EPYC, Intel Xeon).", "optB88-vdW single point on a slab in our DFT code, with a search for lower electronic states, 2 runs (76 to 92 atoms): 54 to 82 s each on 16 vCPUs (AMD EPYC, Intel Xeon).", "RPBE single point on a slab in our DFT code, with a search for lower electronic states, 2 runs (76 to 92 atoms): 43 to 125 s each on 16 vCPUs (AMD EPYC, Intel Xeon).", "rev-vdW-DF2 force constants of an adsorbate by finite differences in our DFT code, 3 runs (92 atoms): 720 to 2,156 s each on 16 vCPUs (Intel Xeon)."]}